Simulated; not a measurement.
{"formula": "BaCoRhGe2", "space_group": "I-4m2", "property": "surface energy and work function", "of": {"face": "(1 0 3)", "terminations": ["Rh, with Ge at 0.59 Å beneath it as cut", "Co, with Ge at 0.59 Å beneath it as cut"]}, "method": {"name": "r²SCAN on a slab", "program": "dft", "known_error": "In our r²SCAN tests on four faces of Fe and Ni, work functions were 0.25 to 1.0 eV too low, and Fe's mean surface energy matched measurement; other magnets' are untested."}, "notes": ["The slab was started in the crystal's magnetic order, and no other was tried at the face.", "The surface stress is rough: in our test on one face of a metal, it went from 0.8 to 1.9 N/m with the mesh and the thickness.", "The moments are sizes, for each element's outermost atoms, however deep those lie. Each is within a sphere whose radius is about 0.4 of its atom's shortest bond, so a change in that bond at the face changes the value by that alone.", "The cut breaks 11.3 Ba–Ge (3.44 Å), 8.4 Ba–Co (3.69 Å), 8.4 Ba–Rh (3.69 Å), 5.6 Co–Rh (2.89 Å), 2.8 Ba–Ba (4.09 Å), 2.8 Co–Ge (2.38 Å) and 2.8 Rh–Ge (2.38 Å) bonds per nm², for the two new faces together.", "The slab's two sides differ, so its energy and stress are their means, and any pair of numbers is in the order of the terminations.", "The slab is bare and stoichiometric. A learned potential (PET-OMat) chose its cut and starting positions, from which r²SCAN relaxed it, with its middle held. A reconstruction may have been missed, and no other thickness was tried.", "The remaining notes are on the crystal's structure and ground state.", "r²SCAN puts the magnetic metals Cr, Fe and Co too low in energy beside many of their compounds, so one that has been made can seem unstable, most of all where that element is among its competing phases."], "caution": "Some of these results are doubtful; see the notes after them.", "values": {"mean_surface_energy_J_per_m2": 0.97, "work_function_eV": [3.69, 3.68], "mean_tensile_surface_stress_averaged_over_directions_N_per_m": -0.2, "outer_atoms_move_out_from_slab_middle_A": [{"Rh": -0.32}, {"Co": -0.41}], "moment_within_spheres_of_topmost_atoms_μB": [{"Co": 1.05}, {"Co": 1.76}], "their_moment_within_spheres_in_the_crystal_μB": [{"Co": 0.47}, {"Co": 0.47}]}, "structure": {"cell": {"a": 4.089, "c": 12.309}, "sites": [["Ba", "2a", 0, 0, 0], ["Co", "2c", 0, 0.5, 0.25], ["Rh", "2d", 0, 0.5, 0.75], ["Ge", "4e", 0, 0, 0.3484]], "relaxed_in": "r²SCAN", "starting_structure": "a calculated one from the Open Quantum Materials Database", "slab": {"atoms": 20, "thickness_A": 11.6, "surface_cell": {"a": 4.09, "b": 8.93, "gamma": 103.2}}}, "ground_state": {"method": "r²SCAN", "program": "dft", "energy_above_hull_meV_per_atom": 56, "magnetic_order": "antiferromagnetic", "kind_of_order_is_decided_in_this_method": false}, "notes_on_the_results": {"notes": ["Those differ slightly, which adds to the error of any difference between the runs, and can by itself fail a check.", "The remaining notes are on the crystal's structure and ground state.", "The magnetic order is undecided, since the lowest states are too close to rank with confidence. Only some starts reach its moments, and DFT often gives such a metal moments that the real one lacks, so this one's may not be real."]}, "run_times": {"this_property": ["The learned potential PET-OMat, first guess at the structure, which DFT may not use (10 atoms): 8 s on 4 vCPUs (Intel Xeon).", "The learned potential PET-OMat, screening and relaxations of candidate slabs, 3 runs (at most 96 atoms): from 44 s (1 face) to 3.2 min (12 faces) on 16 vCPUs (AMD EPYC), summing to 5.2 min.", "r²SCAN relaxation in a fixed cell, 3 runs (spin-polarised, cell with vacuum): from 2.2 min (40 atoms, 25 k-points, 5 steps) to 8.9 min (20 atoms, 81 k-points, 7 steps) on 16 vCPUs, summing to 16 min.", "r²SCAN single point, 8 runs (spin-polarised): from 2.2 min (40 atoms, 49 k-points, cell with vacuum) to 9.1 min (40 atoms, 56 k-points, cell with vacuum) on 16 vCPUs, summing to 37 min.", "r²SCAN relaxation in a fixed cell, with its SCF unconverged (40 atoms, 30 k-points, spin-polarised, cell with vacuum, 2 steps): 98 min on 16 vCPUs (AMD EPYC).", "r²SCAN relaxation in a fixed cell (40 atoms, 30 k-points, spin-polarised, cell with vacuum, 6 steps): 3.8 h on 32 vCPUs (Intel Xeon).", "Together these used 163 vCPU-hours.", "These runs were for 4 cuts of its faces together."]}}